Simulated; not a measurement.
{"formula": "Pd3SnSb2", "space_group": "P2_1/m", "property": "electric field gradients and quadrupole couplings", "method": {"name": "r²SCAN", "program": "our DFT code", "known_error": "In our tests on 74 crystals, 83 quadrupole couplings of various elements lay typically 10% from the measured ones, and within 25% four times in five, though small ones can be far off."}, "notes": ["The gradients are for atoms at rest. Vzz is the tensor's principal value of largest size. A coupling is the size of eQVzz/h, for the isotope's tabulated quadrupole moment Q (Stone, IAEA, INDC(NDS)-0833, 2021). A site's number counts its element's sites in the structure's order.", "Spin–orbit coupling is left out, which can move the gradients at and beside Sn and Sb. In our tests it moved some heavy elements' by next to nothing, and Bi's in Bi₂Se₃ by over half."], "caution": "Some of these results are doubtful; see the notes after them.", "structure": {"cell": {"a": 7.506, "b": 4.148, "c": 7.923, "beta": 98.07}, "sites": [["Pd", "2e", 0.1095, 0.25, 0.0966], ["Pd", "2e", 0.2258, 0.25, 0.4554], ["Pd", "2e", 0.3277, 0.25, 0.8148], ["Sn", "2e", 0.5755, 0.25, 0.3747], ["Sb", "2e", 0.6747, 0.25, 0.9624], ["Sb", "2e", 0.9755, 0.25, 0.6959]], "relaxed_in": "r²SCAN", "starting_structure": "a calculated one from the Alexandria database"}, "values": {"sites": {"Pd1": {"Vzz_1e21_V_per_m2": -3.3, "asymmetry": 0.66, "isotope": "105Pd", "quadrupole_coupling_size_MHz": 52.6, "highest_NQR_line_MHz": 14.7}, "Pd2": {"Vzz_1e21_V_per_m2": -4.08, "asymmetry": 0.18, "isotope": "105Pd", "quadrupole_coupling_size_MHz": 65.2, "highest_NQR_line_MHz": 19.4}, "Pd3": {"Vzz_1e21_V_per_m2": -3.17, "asymmetry": 0.13, "isotope": "105Pd", "quadrupole_coupling_size_MHz": 50.5, "highest_NQR_line_MHz": 15.1}, "Sn": {"Vzz_1e21_V_per_m2": 10.7, "asymmetry": 0.44}, "Sb1": {"Vzz_1e21_V_per_m2": 11.4, "asymmetry": 0.49, "Vzz_axis": "at 71° to its shortest bond (to Pd)", "isotope": "121Sb", "quadrupole_coupling_size_MHz": 150, "highest_NQR_line_MHz": 43.2}, "Sb2": {"Vzz_1e21_V_per_m2": 12.2, "asymmetry": 0.07, "Vzz_axis": "at 88° to its shortest bond (to Pd)", "isotope": "121Sb", "quadrupole_coupling_size_MHz": 160, "highest_NQR_line_MHz": 48.1}}}, "ground_state": {"method": "r²SCAN", "program": "our DFT code", "energy_above_hull_meV_per_atom": 80, "magnetic_order": "none"}, "notes_on_the_results": {"notes": ["By Löwdin's projections, Sb1's p orbital along the axis of Vzz holds 0.99 electrons, and the two across it 1.12 each on average; Sb2's p orbital along the axis of Vzz holds 1.05 electrons, and the two across it 1.14 each on average. These counts move charge from anions to cations, so they compare only between sites with like neighbours, and to about 0.03 electron. In our tests an imbalance of under 0.2 electron followed the gradient poorly.", "The gradient at Pd1, Pd2 and Pd3 is what is left of large parts that cancel. In our repeats of gradients over 0.3 × 10²¹ V/m² that passed our other checks, our DFT code's and VASP's sizes differed by over a quarter at 3 of 36 sites of Pd and 12 of 55 of Pt.", "At Pd1, Pd2, Pd3 and Sn, a coarser mesh of k-points may change the gradient by up to a quarter, or by 0.04 × 10²¹ V/m² where it is small."]}, "run_times": {"this_property": ["Our DFT code, r²SCAN single point with electric field gradients, 2 runs (12 atoms): 23 s (792 k-points) and 26 s (360 k-points) on 16 vCPUs.", "Our DFT code, r²SCAN single point (12 atoms, 360 k-points): 37 s on 16 vCPUs (Intel Xeon).", "Together these used 23 vCPU-minutes."]}}